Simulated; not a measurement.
{"formula": "K3Na3CdBr8", "space_group": "R-3m", "property": "band gap", "method": {"name": "HSE06, without phonons or spin–orbit coupling, but for the values that name the coupling", "program": "dft"}, "notes": ["Coordinates of k are in the reciprocal axes of the conventional cell."], "structure": {"cell": {"a": 8.537, "c": 22.303}, "sites": [["K", "9d", 0.5, 0, 0.5], ["Na", "9e", 0.5, 0, 0], ["Cd", "3a", 0, 0, 0], ["Br", "6c", 0, 0, 0.2593], ["Br", "18h", 0.158, 0.842, 0.0702]], "relaxed_in": "r²SCAN+rVV10", "starting_structure": "a calculated one from the Alexandria database"}, "values": {"band_gap_eV": 4.6, "gap_type": "indirect, but nearly direct", "valence_top_at": "zone-boundary point k = (0, 0.5, 1)", "conduction_bottom_at": "Γ", "least_direct_gap_eV": 4.62, "least_direct_gap_at": "Γ", "band_gap_with_spin_orbit_eV": 4.55}, "ground_state": {"method": "r²SCAN+rVV10", "program": "dft", "energy_above_hull_meV_per_atom": 22, "band_gap_eV": 3.93, "magnetic_order": "none"}, "notes_on_the_results": {"notes": ["The gap with spin–orbit coupling is HSE06's, less the 0.05 eV that the coupling takes from the gap in r²SCAN on this structure."], "on_the_method": {"known_error": "In our tests on ten ionic halides to which it gave 4 to 6 eV, HSE06 was 1.1 to 2.6 eV narrower than the measured band gap."}}, "run_times": {"this_property": ["HSE06 single point with band energies (15 atoms, 16 k-points, bands at 2 k-points): 15 s on 16 vCPUs (AMD EPYC).", "r²SCAN single point, 2 runs (15 atoms): 11 s (25 k-points) and 16 s (108 k-points) on 4 vCPUs (Intel Xeon).", "r²SCAN single point with band energies (15 atoms, 25 k-points, bands at 35 k-points): 8 s on 16 vCPUs (AMD EPYC).", "r²SCAN single point with band energies (15 atoms, 25 k-points, bands at 19 k-points): 11 s on 4 vCPUs (AMD EPYC).", "r²SCAN+SOC single point with band energies (15 atoms, 25 k-points, with a search for the band edges over many further k-points): 14 s on 16 vCPUs (AMD EPYC).", "Together these used 12 vCPU-minutes.", "Of these, the runs added for a study of the band edges with spin–orbit coupling (methods run: r²SCAN, r²SCAN+SOC) used 8.4 vCPU-minutes.", "A calculation may also rest on runs that weren't added for it."]}}